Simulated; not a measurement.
{"formula": "CrVO4", "space_group": "C2/m", "property": "band gap", "method": {"name": "HSE06, without phonons or spin–orbit coupling", "program": "dft", "known_error": "In our tests on 44 magnetic insulators of 3d metals, HSE06 missed the measured gap, mostly an edge of absorption, by 0.7 eV on average, and was usually too wide."}, "notes": ["Whether the gap is direct is judged in the zone of the magnetic cell, which is twice as large as the crystal's primitive cell and folds its bands.", "Excitations within a partly filled d shell can absorb light far below this gap.", "The remaining notes are on the crystal's structure and ground state.", "A real form can lie above another if it is made at high pressure or temperature. DFT can also misrank two forms, as r²SCAN puts rutile above anatase, and hcp Co above bcc.", "r²SCAN+U can choose the wrong magnetic order, or give one to a crystal that really has none."], "values": {"band_gap_eV": 3.71, "gap_type": "indirect, but nearly direct", "least_direct_gap_eV": 3.73, "sizes_of_the_largest_moments_within_atomic_spheres_μB": {"Cr": 2.37}}, "measured": ["Measured on CrVO4 (Cmcm): optical gap 2.62 eV (from a Tauc plot for direct transitions, at room temperature, by optical absorption, on a pressed polycrystalline pellet).", "Measured on CrVO4 (Cmcm): ordered moment 2.1 μB (for Cr, 4.2 K).", "Measured on CrVO4 (CrVO4 type, Cmcm): ordered moment 2.1 μB (for Cr, neutron diffraction).", "Measured on VCrO4 (Cmcm): ordered moment 2.1 μB (powder, for Cr, 4.2 K, low-resolution neutron diffraction)."], "structure": {"cell": {"a": 9.802, "b": 8.846, "c": 6.821, "beta": 107.36}, "sites": [["Cr", "4g", 0, 0.1796, 0], ["Cr", "4i", 0.2024, 0, 0.3575], ["V", "4h", 0, 0.2514, 0.5], ["V", "4i", 0.2743, 0, 0.8986], ["O", "4i", 0.1395, 0, 0.0408], ["O", "4i", 0.2069, 0, 0.6401], ["O", "8j", 0.0456, 0.153, 0.2996], ["O", "8j", 0.1347, 0.3402, 0.0274], ["O", "8j", 0.1447, 0.3535, 0.6107]], "relaxed_in": "r²SCAN+U (U = 1 eV on Cr and 1 eV on V)", "starting_structure": "a measured one from the Crystallography Open Database"}, "ground_state": {"method": "r²SCAN+U", "program": "dft", "energy_above_hull_meV_per_atom": 12, "band_gap_eV": 2.41, "magnetic_order": "antiferromagnetic"}, "notes_on_the_results": {"notes": ["The remaining notes are on the crystal's structure and ground state.", "The crystal lies 12 meV per atom above another structure of this formula, a measured one (COD 1537316) in space group Cmcm."]}, "run_times": {"this_property": ["HSE06 single point with band energies (48 atoms, 16 k-points, bands at 1 k-point, spin-polarised): 70 s on 32 vCPUs (AMD EPYC)."]}}